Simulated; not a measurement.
{"formula": "V3RhN", "space_group": "Pm-3m", "property": "relaxed structure and formation energy", "method": {"name": "r²SCAN", "program": "dft", "known_error": "On magnetic metals in our tests, it missed measured formation enthalpies by 0.08 eV per atom and volumes by 2% on average. Its competing phases and elements may have used any of our builds. Put on one zero, their energies agreed within 0.13 meV per atom in nine of ten, but about one magnetic run in fifty ended in another state."}, "notes": ["A learned potential took the relaxation's first steps, and DFT finished it. No distortion of lower symmetry was looked for, except any that an order of spins or orbitals brings, so the crystal may be unstable against one.", "The hull is built from a list of measured and predicted phases of these elements, in the same method. Most of those were relaxed by a learned potential and then loosely by DFT, which in a few left the potential's cell as it was.", "In our tests the cohesive energies of 22 transition metals missed by 0.4 eV per atom on average, and a compound carries its elements' errors in proportion.", "The states at the Fermi level are averaged over about 0.1 eV.", "The formation energy is relative to bcc V, fcc Rh and N₂ molecules.", "Our list of phases has no other structure of this formula, so none was compared.", "r²SCAN can give a metal moments that are too large, or that the real one lacks, and can choose the wrong order."], "structure": {"cell": {"a": 3.9}, "sites": [["V", "3c", 0, 0.5, 0.5], ["Rh", "1a", 0, 0, 0], ["N", "1b", 0.5, 0.5, 0.5]], "relaxed_in": "r²SCAN", "before_relaxation": {"source": "a calculated one from the Alexandria database", "space_group": "Pm-3m", "cell": {"a": 3.923}, "sites": [["V", "3c", 0, 0.5, 0.5], ["Rh", "1a", 0, 0, 0], ["N", "1b", 0.5, 0.5, 0.5]]}}, "values": {"formation_energy_eV_per_atom": -0.755, "energy_above_hull_meV_per_atom": 78, "cohesive_energy_eV_per_atom": 5.6, "band_gap_eV": 0.0, "states_at_fermi_level_per_eV_per_atom": 0.66, "unenhanced_sommerfeld_coefficient_mJ_per_K2_per_mol_of_atoms": 1.55, "density_g_per_cm3": 7.55, "volume_Å3_per_atom": 11.87, "magnetic_order": "antiferromagnetic", "kind_of_order_is_decided_in_this_method": true, "net_moment_μB_per_formula_unit": 0.0, "dimensions_of_bonding": 3, "is_polar": false, "nearest_neighbours_Å": {"V–N": 1.95, "V–Rh": 2.76}, "neighbours": {"V": "2 N at 1.95 Å (180° apart), 8 V at 2.76 Å and 4 Rh at 2.76 Å", "Rh": "12 V at 2.76 Å [cuboctahedron]", "N": "6 V at 1.95 Å [NV₆ octahedron]"}, "shortest_distances_of_other_pairs_Å": {"Rh–Rh": 3.9}, "lowest_mixture_of_other_formulas": [{"formula": "V2N", "space_group": "P-31m", "share_of_atoms": 0.6, "formation_energy_eV_per_atom": -1.094, "structure_is_from": "the Materials Project"}, {"formula": "VRh", "space_group": "Cmmm", "share_of_atoms": 0.4, "formation_energy_eV_per_atom": -0.442, "structure_is_from": "the Materials Project"}], "energy_above_that_mixture_meV_per_atom": 78}, "run_times": {"relaxation_and_ground_state": ["The learned potential PET-OMat, first guess at the structure, which DFT may not use (5 atoms): 7 s on 4 vCPUs (AMD EPYC).", "r²SCAN single point, 12 runs: from 5 s (5 atoms, 9×9×9 k-mesh, light settings) to 23 s (10 atoms, 432 k-points, spin-polarised, light settings) on 4 vCPUs (AMD EPYC), summing to 1.9 min.", "r²SCAN single point, 2 runs (10 atoms, spin-polarised): 8 s (9×9×9 k-mesh) and 17 s (1,024 k-points) on 16 vCPUs (AMD EPYC).", "r²SCAN relaxation, 4 runs (5 atoms, 686 k-points, spin-polarised): from 7 s (4 steps) to 11 s (5 steps) on 4 vCPUs (AMD EPYC), summing to 39 s.", "r²SCAN relaxation, 4 runs (10 atoms, spin-polarised): from 13 s (300 k-points, 4 steps) to 21 s (1,024 k-points, 4 steps) on 16 vCPUs (AMD EPYC), summing to 66 s.", "r²SCAN single point with band energies (10 atoms, 1,024 k-points, bands at 175 k-points, spin-polarised): 18 s on 16 vCPUs (AMD EPYC).", "Together these used 40 vCPU-minutes."]}}